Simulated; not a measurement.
{"material": "amorphous As₂₂Ge₅Se₅₁S₂₂", "family": "infrared chalcogenide glasses", "design": {"base": "Se", "second": "Ge", "second_percent": 5, "third": "S", "third_percent": 22, "fourth": "As", "fourth_percent": 22}, "nominal_atomic_percent": {"As": 22.0, "Ge": 5.0, "S": 22.0, "Se": 51.0}, "method": "One cell of this glass, which learned potentials quenched from the melt and DFT then relaxed. One cell's values scatter about the glass's. The melts were cooled under a load, which was chosen to bring six trial glasses near their measured densities. So fast a quench leaves more disorder than a real glass has, and the composition may really crystallise or unmix. VASP then calculated the cells in r²SCAN+rVV10 at one k-point, without spin. A cell counts as relaxed if no force is over 0.15 eV/Å. A learned potential proposes how the ions follow a strain or a field, and directions in which it slides are pinned. That can leave one cell's modulus a fifth too high. The moduli are Voigt's averages, an upper bound. Neighbours are counted within 0.4 Å of the sum of their covalent radii but not across four-membered rings, and their means are over the atoms. The mean bond length averages each kind of bond's median. The formation energy is from the elements' crystals and molecules, whose runs had their own cutoff and k-meshes, with no correction. The electrons' responses are plain r²SCAN's. The spectrum is of independent electrons on a finer mesh, with the empty bands raised by HSE06's shift. Tauc's line is fitted where α is 100,000 to 400,000 per cm. The index is at 1550 nm, from that spectrum alone. The index leaves out the defects' absorption, below the Tauc gap or under 0.25 eV in r²SCAN. A nearly gapless cell's index can be a fifth from the others'.", "check_against_measurements": {"summary": "Against measurements on chalcogenide films and glasses, this method's mean error, and its root-mean-square error in a change, were: density 3% low and 4% (32 cases, and 1 with no value); Young's modulus 14% low and 20% (32 cases); index 7% high and 11% (18 cases); dielectric constant κ 4% high and 24% (8 cases, and 2 with no value); Tauc gap 22% low and 29% (27 cases). Over amorphous materials of all sorts, they were 1% high and 2% for 50 bond lengths, and 1% high and 13% for 53 coordination numbers. Between like materials the Tauc gap did no better than predicting no change. There were too few cases to judge dielectric constant κ. No formation energy or thermal conductivity was compared.", "properties": {"density": {"bar": "met", "least_change_taken_as_resolved": "10%"}, "Young's modulus": {"bar": "missed, with an error in a change of 20%, against a bar of 13% and 44% for predicting no change", "least_change_taken_as_resolved": "22%"}, "refractive index": {"bar": "missed, with an error in a change of 11%, against a bar of 3.5% and 22% for predicting no change", "least_change_taken_as_resolved": "13%"}, "mean bond length": {"bar": "missed, with an error in a change of 2.7% among films, against a bar of 2% and 22% for predicting no change", "least_change_taken_as_resolved": "4%"}, "mean coordination number": {"bar": "missed, with an error in a change of 13% (15% among films), against a bar of 10% and 69% for predicting no change", "least_change_taken_as_resolved": "17%"}}, "failed": {"Tauc gap, between like materials": "an error in a change of 29%, against a bar of 9% and 24% for predicting no change"}}, "atoms_in_the_cell": {"As": 22, "Ge": 5, "S": 22, "Se": 51}, "density_g_per_cm3": 3.746, "youngs_modulus_gpa": 11.092, "mean_coordination": 2.32, "mean_bond_length_angstrom": 2.344, "formation_energy_ev_per_atom": -0.041, "static_dielectric_constant": 7.318, "refractive_index": 2.448, "tauc_gap_ev": 1.951, "bulk_modulus_gpa": 9.62, "shear_modulus_gpa": 4.241, "electronic_dielectric_constant": 5.871, "hse06_gap_between_levels_at_gamma_ev": 2.009, "failures": [], "structure_from_the_learned_potential": {"cubic_cell_side_angstrom": 14.258, "positions_angstrom": {"As": [[6.214, 8.552, 11.528], [8.389, 8.138, 4.505], [13.381, 14.013, 5.274], [3.898, 6.845, 13.762], [7.056, 7.452, 7.981], [9.898, 6.836, 11.172], [6.531, 1.953, 9.704], [4.151, 10.524, 1.183], [1.951, 0.533, 2.895], [10.991, 14.023, 12.924], [1.683, 7.454, 6.774], [6.719, 8.204, 1.149], [5.833, 11.44, 5.436], [5.882, 1.786, 5.117], [11.739, 7.122, 0.072], [3.219, 3.44, 4.143], [10.223, 10.689, 2.696], [12.742, 6.562, 9.135], [11.79, 2.159, 10.602], [5.803, 12.901, 8.321], [6.228, 12.315, 11.733], [12.966, 9.691, 12.26]], "Ge": [[2.074, 6.585, 3.796], [7.159, 4.12, 7.566], [13.18, 8.009, 3.102], [12.855, 10.253, 4.969], [11.884, 9.93, 8.999]], "S": [[12.147, 6.693, 11.326], [14.061, 3.628, 13.897], [0.611, 1.342, 5.919], [12.781, 8.021, 5.308], [10.863, 3.925, 9.533], [4.28, 8.806, 12.691], [8.069, 2.133, 8.013], [4.729, 8.598, 2.23], [4.374, 13.486, 14.236], [0.499, 5.587, 9.592], [13.688, 10.19, 2.914], [8.632, 5.825, 7.785], [10.117, 12.068, 13.697], [14.219, 11.027, 6.575], [6.28, 13.696, 13.549], [2.27, 0.394, 5.182], [0.328, 3.794, 8.612], [4.785, 2.136, 3.152], [12.099, 9.346, 0.031], [10.487, 8.779, 7.669], [11.758, 4.581, 5.579], [4.663, 3.632, 12.602]], "Se": [[3.523, 5.344, 11.842], [1.124, 5.402, 5.627], [3.447, 8.141, 9.553], [9.63, 12.754, 1.526], [6.17, 6.198, 14.118], [1.963, 9.744, 0.468], [9.447, 4.416, 11.176], [3.904, 5.423, 2.914], [7.617, 6.675, 2.739], [2.51, 8.649, 4.836], [6.274, 4.186, 5.375], [10.993, 0.376, 9.155], [4.73, 0.762, 8.591], [8.099, 13.397, 10.602], [14.014, 13.781, 2.929], [11.33, 1.002, 5.061], [13.895, 1.435, 14.023], [3.027, 0.49, 13.008], [12.727, 11.953, 7.92], [12.094, 4.097, 13.005], [7.877, 1.046, 3.95], [12.126, 13.393, 10.811], [5.547, 4.148, 9.283], [10.86, 11.538, 4.886], [13.779, 11.873, 13.046], [3.229, 11.668, 3.113], [5.224, 9.704, 9.593], [14.18, 2.194, 10.051], [13.876, 8.684, 9.06], [7.339, 13.06, 6.416], [7.449, 10.362, 12.502], [5.183, 12.881, 3.602], [6.318, 7.879, 5.725], [11.078, 7.215, 2.375], [7.982, 2.791, 2.369], [7.927, 10.253, 3.359], [4.025, 11.924, 7.032], [3.709, 6.625, 7.794], [10.01, 3.815, 2.777], [3.333, 2.583, 14.026], [1.712, 11.079, 12.782], [0.524, 6.672, 2.013], [11.781, 2.644, 6.661], [12.253, 1.547, 1.447], [9.448, 7.002, 13.532], [10.86, 10.141, 11.123], [10.636, 2.694, 0.072], [8.962, 0.757, 12.094], [8.474, 9.359, 8.478], [9.661, 4.805, 4.961], [1.316, 2.838, 2.784]]}}, "structure_relaxed_by_dft": {"cubic_cell_side_angstrom": 14.405, "positions_angstrom": {"As": [[6.322, 8.48, 11.597], [8.238, 8.326, 4.651], [13.228, 13.819, 4.798], [4.028, 6.777, 13.771], [7.339, 7.35, 8.005], [10.037, 6.862, 11.357], [6.783, 2.003, 9.399], [3.865, 10.508, 1.248], [1.761, 0.603, 2.766], [10.0, 0.626, 13.982], [1.65, 7.498, 6.952], [6.574, 8.292, 1.253], [5.393, 11.378, 5.493], [5.877, 1.802, 4.916], [11.786, 7.603, 0.131], [3.154, 3.477, 4.215], [10.131, 10.801, 3.1], [12.936, 6.703, 9.407], [12.02, 2.724, 10.981], [5.729, 12.962, 8.434], [6.112, 12.155, 12.303], [13.0, 9.928, 12.55]], "Ge": [[2.001, 6.707, 3.893], [7.417, 4.109, 7.154], [13.195, 8.139, 3.232], [12.807, 10.261, 5.245], [12.012, 10.013, 9.276]], "S": [[12.25, 6.525, 11.578], [1.354, 2.944, 13.638], [0.309, 0.748, 5.821], [12.861, 8.017, 5.443], [10.876, 3.998, 9.492], [4.507, 8.832, 12.895], [8.275, 2.109, 7.625], [4.6, 8.664, 2.374], [4.497, 13.681, 0.307], [0.545, 5.673, 9.609], [13.558, 10.372, 3.142], [8.891, 5.831, 7.271], [10.002, 12.889, 0.301], [14.135, 11.179, 6.809], [6.386, 12.901, 0.01], [2.004, 14.396, 5.005], [0.081, 3.997, 8.516], [4.603, 2.147, 3.062], [11.889, 9.875, 0.116], [10.805, 8.592, 7.996], [12.011, 4.283, 4.908], [5.52, 3.868, 12.28]], "Se": [[3.96, 5.347, 11.76], [1.08, 5.492, 5.714], [3.394, 8.336, 9.643], [10.179, 13.14, 2.536], [6.247, 6.174, 0.016], [1.799, 9.578, 0.371], [9.359, 4.491, 11.006], [3.746, 5.466, 2.935], [7.565, 6.832, 2.855], [2.443, 8.739, 5.015], [6.482, 4.153, 4.992], [10.971, 0.644, 10.308], [4.907, 0.817, 8.427], [7.82, 13.62, 11.241], [13.971, 14.097, 2.463], [11.272, 0.753, 5.363], [14.223, 1.361, 13.367], [3.986, 0.858, 13.314], [12.624, 12.049, 8.16], [0.216, 4.728, 13.144], [7.661, 0.758, 3.652], [11.389, 13.946, 12.325], [5.802, 4.179, 8.885], [10.654, 11.271, 5.408], [14.196, 12.019, 12.844], [2.846, 11.693, 3.087], [5.335, 9.633, 9.664], [14.179, 2.303, 9.856], [14.057, 8.861, 9.472], [7.144, 12.747, 6.423], [7.675, 10.324, 12.313], [4.783, 12.894, 3.693], [6.217, 7.975, 5.956], [11.09, 7.421, 2.412], [7.943, 2.405, 1.979], [7.726, 10.435, 3.538], [3.844, 11.988, 7.317], [3.674, 6.668, 8.001], [10.053, 3.318, 2.291], [4.939, 2.909, 14.17], [1.78, 10.782, 12.738], [0.414, 6.831, 2.136], [12.01, 2.678, 6.438], [13.004, 2.204, 0.833], [9.559, 7.051, 13.735], [10.973, 10.469, 11.325], [12.515, 4.314, 14.323], [7.953, 0.996, 12.704], [8.742, 9.383, 7.941], [9.916, 4.566, 4.356], [1.136, 2.913, 3.025]]}}, "run_times": ["melt and quench on a learned NEP in LAMMPS, and an anneal on PET-MAD-S 1.6, 6 runs (100 atoms): 1,164 to 1,824 s each on 4 vCPUs (AMD EPYC).", "r²SCAN+rVV10 relaxation in VASP, 6 runs (100 atoms): 330 to 3,614 s each on 16 vCPUs (AMD EPYC, Intel Xeon).", "r²SCAN response to a field in VASP, 3 runs (100 atoms): 2,014 to 2,314 s each on 16 vCPUs (AMD EPYC).", "r²SCAN+rVV10 force constants in VASP, 3 runs (100 atoms): 686 to 821 s each on 16 vCPUs (AMD EPYC, Intel Xeon).", "r²SCAN+rVV10 elastic constants in VASP, 5 runs (100 atoms): 675 to 1,625 s each on 16 vCPUs (AMD EPYC).", "HSE06 levels in VASP, 4 runs (100 atoms): 236 to 251 s each on 16 vCPUs (AMD EPYC).", "r²SCAN optical spectrum in VASP, 4 runs (100 atoms): 479 to 928 s each on 16 vCPUs (AMD EPYC).", "r²SCAN+rVV10 elastic constants in VASP, with no result: 733 s on 16 vCPUs (AMD EPYC).", "r²SCAN response to a field in VASP, with no result: 111 s on 16 vCPUs (AMD EPYC)."]}